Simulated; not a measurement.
{"material": "amorphous In₇₀Sn₃₀ oxide", "family": "amorphous oxide semiconductors", "design": {"base": "In", "second": "Sn", "second_percent": 30, "third": null, "third_percent": 0, "fourth": null, "fourth_percent": 0}, "nominal_atomic_percent": {"In": 26.42, "O": 62.26, "Sn": 11.32}, "method": "One cell of this glass, which learned potentials quenched from the melt and DFT then relaxed. One cell's values scatter about the glass's. Springs kept the hot anions from pairing. So fast a quench leaves more disorder than a real glass has, and the composition may really crystallise or unmix. VASP then calculated the cells in r²SCAN+rVV10 at one k-point, without spin. A cell counts as relaxed if no force is over 0.15 eV/Å. A learned potential proposes how the ions follow a strain or a field, and directions in which it slides are pinned. That can leave one cell's modulus a fifth too high. The moduli are Voigt's averages, an upper bound. Neighbours are counted within 1.32 times the cation's usual distance to its three nearest anions, and their means are over the cations. The mean bond length averages each kind of bond's median. The formation energy is from the elements' crystals and molecules, whose runs had their own cutoff and k-meshes, with no correction. The electrons' responses are plain r²SCAN's. ε∞ is from our DFT code, by perturbation theory on a 3×3×3 mesh, with the cells as VASP had relaxed them. The ions' part of κ is VASP's, with Born charges from a finite field at one k-point. The spectrum is VASP's, of independent electrons on a 3×3×3 mesh, with the empty bands raised by HSE06's shift. Tauc's line is fitted where α is 30,000 to 200,000 per cm, and no gap is given where it ends well below the cells' lowest transitions. The index is at 633 nm, from our DFT code's ε∞, with that spectrum's dispersion.", "check_against_measurements": {"summary": "Against measurements on dense films and bulk glasses of oxides and oxynitrides, this method's mean error, and its root-mean-square error in a change, were: density 1% low and 5% (45 cases); Young's modulus 18% low and 21% (29 cases); index 1% high and 3% (34 cases); dielectric constant κ 3% low and 37% (76 cases); Tauc gap 13% low and 23% (31 cases, and 1 with no value). Over amorphous materials of all sorts, they were 1% high and 2% for 50 bond lengths, and 1% high and 13% for 53 coordination numbers. No formation energy or thermal conductivity was compared. Those cases had ε∞ from VASP's finite field at one k-point, so the index and κ with our DFT code's ε∞ haven't been compared with measurements.", "properties": {"density": {"bar": "met", "least_change_taken_as_resolved": "12%"}, "Young's modulus": {"bar": "missed, with an error in a change of 21% (23% among films), against a bar of 11% and 64% for predicting no change", "least_change_taken_as_resolved": "26%"}, "refractive index": {"bar": "missed, with an error in a change of 4.1% among films, against a bar of 3.5% and 19% for predicting no change", "least_change_taken_as_resolved": "7%"}, "dielectric constant κ": {"bar": "missed, with an error in a change of 37% (45% among films), against a bar of 15% and 90% for predicting no change", "least_change_taken_as_resolved": "57%"}, "mean bond length": {"bar": "missed, with an error in a change of 2.7% among films, against a bar of 2% and 22% for predicting no change", "least_change_taken_as_resolved": "4%"}, "mean coordination number": {"bar": "missed, with an error in a change of 13% (15% among films), against a bar of 10% and 69% for predicting no change", "least_change_taken_as_resolved": "17%"}}}, "atoms_in_the_cell": {"In": 26, "O": 61, "Sn": 11}, "density_g_per_cm3": 6.6, "youngs_modulus_gpa": 108.094, "mean_coordination": 5.676, "mean_bond_length_angstrom": 2.139, "formation_energy_ev_per_atom": -1.756, "static_dielectric_constant": 14.757, "refractive_index": 2.15, "bulk_modulus_gpa": 101.939, "shear_modulus_gpa": 40.844, "electronic_dielectric_constant": 4.344, "hse06_gap_between_levels_at_gamma_ev": 2.161, "failures": [], "structure_from_the_learned_potential": {"cubic_cell_side_angstrom": 11.003, "positions_angstrom": {"In": [[2.857, 7.407, 0.991], [0.236, 9.83, 0.016], [10.012, 2.964, 5.298], [1.481, 0.734, 4.953], [3.431, 2.784, 4.106], [1.243, 6.948, 9.203], [2.953, 4.025, 9.896], [0.143, 4.415, 0.319], [5.171, 0.991, 10.71], [8.985, 6.559, 10.287], [9.394, 10.814, 2.508], [8.599, 4.368, 2.362], [6.142, 4.056, 10.488], [1.675, 1.727, 1.197], [6.601, 9.093, 4.587], [0.914, 4.97, 3.535], [0.517, 1.801, 8.453], [8.903, 7.581, 2.336], [5.994, 8.118, 9.947], [10.0, 6.787, 5.588], [1.686, 4.388, 6.532], [6.74, 3.306, 5.561], [0.855, 8.866, 3.429], [6.283, 0.019, 7.76], [3.899, 10.203, 2.179], [3.636, 9.15, 6.028]], "O": [[6.955, 1.972, 10.111], [2.51, 5.652, 8.142], [6.998, 8.656, 2.654], [10.052, 8.062, 4.043], [4.362, 6.308, 2.231], [1.114, 2.96, 4.83], [9.284, 10.597, 10.135], [10.818, 0.71, 1.0], [8.164, 10.6, 4.345], [10.262, 8.886, 6.821], [4.164, 0.706, 8.614], [1.275, 2.799, 10.405], [8.453, 3.199, 6.638], [10.235, 9.079, 1.692], [3.33, 1.291, 5.719], [9.126, 5.913, 7.207], [1.78, 6.951, 2.94], [5.518, 7.077, 8.121], [1.109, 3.644, 1.977], [3.195, 0.178, 0.144], [10.586, 5.344, 9.465], [7.688, 7.733, 0.392], [3.104, 8.883, 7.996], [5.48, 2.661, 4.037], [3.795, 3.97, 6.175], [8.319, 10.659, 7.331], [6.761, 3.627, 1.505], [1.985, 8.578, 10.37], [2.018, 5.766, 10.878], [4.339, 8.728, 3.869], [7.812, 7.737, 5.638], [10.476, 8.119, 9.669], [9.636, 2.324, 9.137], [4.33, 2.954, 0.046], [5.577, 9.836, 6.21], [2.632, 1.114, 2.985], [10.761, 0.996, 6.352], [0.985, 10.898, 9.19], [0.938, 6.022, 5.492], [7.896, 7.94, 8.743], [2.289, 2.831, 8.038], [10.805, 10.814, 4.01], [3.887, 6.967, 5.871], [7.788, 4.985, 9.339], [4.746, 4.062, 8.658], [2.05, 9.357, 1.83], [1.886, 9.662, 5.096], [7.456, 6.07, 2.784], [5.629, 6.121, 10.86], [7.998, 0.861, 1.521], [5.95, 10.167, 9.632], [9.881, 4.809, 4.09], [9.844, 5.95, 1.219], [4.72, 8.534, 0.767], [9.404, 3.268, 0.725], [10.919, 3.612, 7.234], [6.233, 5.206, 6.341], [5.964, 1.907, 6.938], [8.147, 2.693, 3.869], [2.971, 4.762, 3.915], [5.361, 0.625, 1.847]], "Sn": [[2.876, 10.237, 9.365], [9.268, 4.131, 8.253], [6.648, 1.973, 2.57], [9.608, 10.431, 5.706], [3.542, 6.68, 3.965], [7.283, 6.703, 7.213], [6.101, 7.065, 1.636], [9.294, 9.377, 8.557], [8.851, 1.549, 10.804], [4.065, 2.28, 7.336], [4.432, 5.589, 7.301]]}}, "structure_relaxed_by_dft": {"cubic_cell_side_angstrom": 10.984, "positions_angstrom": {"In": [[2.855, 7.384, 0.985], [0.264, 9.805, 0.045], [9.988, 2.936, 5.288], [1.478, 0.729, 4.94], [3.432, 2.772, 4.088], [1.24, 6.93, 9.178], [2.947, 4.009, 9.876], [0.143, 4.404, 0.309], [5.159, 0.985, 10.698], [8.97, 6.55, 10.279], [9.383, 10.82, 2.501], [8.592, 4.365, 2.362], [6.127, 4.051, 10.473], [1.688, 1.718, 1.179], [6.569, 9.121, 4.571], [0.911, 4.948, 3.519], [0.511, 1.783, 8.426], [8.877, 7.576, 2.354], [5.978, 8.103, 9.937], [10.013, 6.756, 5.579], [1.691, 4.37, 6.516], [6.727, 3.31, 5.554], [0.845, 8.852, 3.418], [6.292, 0.031, 7.765], [3.872, 10.187, 2.174], [3.629, 9.143, 6.013]], "O": [[6.936, 1.963, 10.071], [2.512, 5.639, 8.125], [6.976, 8.653, 2.654], [10.024, 8.069, 4.065], [4.357, 6.299, 2.247], [1.111, 2.943, 4.811], [9.282, 10.591, 10.122], [10.809, 0.709, 1.008], [8.141, 10.612, 4.338], [10.262, 8.855, 6.823], [4.147, 0.702, 8.601], [1.268, 2.791, 10.375], [8.431, 3.193, 6.629], [10.199, 9.066, 1.699], [3.334, 1.269, 5.702], [9.096, 5.91, 7.187], [1.765, 6.938, 2.929], [5.504, 7.078, 8.109], [1.108, 3.622, 1.968], [3.181, 0.175, 0.145], [10.572, 5.341, 9.438], [7.667, 7.716, 0.397], [3.081, 8.854, 7.967], [5.48, 2.644, 4.036], [3.809, 3.958, 6.153], [8.317, 10.636, 7.32], [6.75, 3.617, 1.505], [1.999, 8.548, 10.341], [2.012, 5.748, 10.855], [4.307, 8.725, 3.86], [7.79, 7.77, 5.616], [10.465, 8.106, 9.675], [9.621, 2.329, 9.117], [4.315, 2.941, 0.059], [5.563, 9.839, 6.211], [2.633, 1.1, 2.975], [10.74, 0.981, 6.35], [0.982, 10.864, 9.17], [0.978, 6.022, 5.477], [7.886, 7.942, 8.729], [2.284, 2.81, 8.011], [10.785, 10.803, 4.004], [3.897, 6.958, 5.865], [7.778, 4.971, 9.346], [4.748, 4.048, 8.643], [2.013, 9.348, 1.805], [1.87, 9.641, 5.089], [7.435, 6.055, 2.788], [5.6, 6.111, 10.848], [7.975, 0.853, 1.501], [5.924, 10.146, 9.626], [9.862, 4.817, 4.107], [9.838, 5.938, 1.233], [4.7, 8.529, 0.773], [9.391, 3.255, 0.728], [10.897, 3.616, 7.206], [6.234, 5.216, 6.323], [5.963, 1.902, 6.92], [8.163, 2.676, 3.85], [2.969, 4.745, 3.893], [5.35, 0.619, 1.854]], "Sn": [[2.875, 10.205, 9.343], [9.247, 4.131, 8.233], [6.644, 1.962, 2.569], [9.592, 10.384, 5.691], [3.515, 6.665, 3.969], [7.267, 6.733, 7.18], [6.084, 7.063, 1.644], [9.299, 9.365, 8.555], [8.831, 1.546, 10.773], [4.062, 2.265, 7.316], [4.434, 5.578, 7.293]]}}, "run_times": ["r²SCAN response to a field in our DFT code, 4 runs (98 atoms): 30 to 32 s each on one H100."]}